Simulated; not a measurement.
{"formula": "CeRu4Sb12", "space_group": "Im-3", "property": "the elastic constants, and the bulk, shear and Young's moduli", "method": {"name": "small strains, starting from the crystal as relaxed in r²SCAN", "program": "our DFT code", "run_in": "r²SCAN", "as_run": ["Our DFT code strained the relaxed crystal, in r²SCAN."], "in_general": "The cell is strained slightly along each independent direction, its atoms are relaxed, and the elastic constants are read from the stresses, in the ground state's own method and magnetic order. The moduli are Hill's means for a dense polycrystal at 0 K. They say how a perfect crystal gives at first, and nothing of when it yields or breaks. Our DFT code, VASP or ABINIT gives the forces and stresses, and our own scripts fit the constants to them. Outside our DFT code they also relax the atoms, and they correct VASP's stress for its cutoff."}, "notes": ["Our DFT code strained the relaxed crystal, in r²SCAN."], "values": {"bulk_modulus_in_GPa": 103, "shear_modulus_in_GPa": 59, "Young's_modulus_in_GPa": 149}, "structure": {"cell": {"a": 9.327}, "sites": [["Ce", "2a", 0, 0, 0], ["Ru", "8c", 0.25, 0.25, 0.25], ["Sb", "24g", 0, 0.1579, 0.3409]], "relaxed_in": "r²SCAN", "starting_structure": "a calculated one from the Materials Project"}, "notes_on_the_results": {"notes": ["Elastic constants in GPa (atoms relaxed under strains of about 2%): C₁₁ = 210, C₁₂ = 50.0, C₄₄ = 48.4.", "A polycrystal, by Hill's mean: bulk modulus 103 GPa, shear modulus 59.1 GPa, Young's modulus 149 GPa, Poisson's ratio 0.26."]}, "run_times": {"this_calculation": ["Our DFT code, r²SCAN relaxation in a fixed cell for the elastic constants, 2 runs (34 atoms, 7×7×7 k-mesh, spin-polarised, 5 steps): 21 to 47 min each on 32 vCPUs.", "Our DFT code, r²SCAN relaxation in a fixed cell for the elastic constants (34 atoms, 7×7×7 k-mesh, spin-polarised, 3 steps): 9.8 min on 16 vCPUs (Intel Xeon).", "Together these used 39 vCPU-hours."]}}